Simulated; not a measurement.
{"formula": "Rb2KRhF6", "space_group": "Fm-3m", "property": "band gap", "method": {"name": "HSE06, without phonons or spin–orbit coupling, but for the values that name the coupling", "program": "dft"}, "notes": ["If this gap lies between the filled and the empty d levels of Rh, excitations within that shell can absorb light far below it.", "The change that spin–orbit coupling makes to the gap is from HSE06 made self-consistent with it."], "values": {"band_gap_eV": 4.72, "gap_type": "direct", "valence_top_at": "X", "conduction_bottom_at": "X", "least_direct_gap_eV": 4.72, "band_gap_with_spin_orbit_eV": 4.61, "least_direct_gap_with_spin_orbit_eV": 4.61}, "structure": {"cell": {"a": 8.902}, "sites": [["Rb", "8c", 0.25, 0.25, 0.25], ["K", "4a", 0, 0, 0], ["Rh", "4b", 0.5, 0.5, 0.5], ["F", "24e", 0.2776, 0, 0]], "relaxed_in": "r²SCAN", "starting_structure": "a measured one from the Crystallography Open Database"}, "ground_state": {"method": "r²SCAN", "program": "dft", "energy_above_hull_meV_per_atom": 0, "band_gap_eV": 2.82, "magnetic_order": "none"}, "notes_on_the_results": {"on_the_method": {"known_error": "In our tests on 13 compounds of Ru, Rh or Os without moments, to which it gave under 2.3 eV, HSE06's gap was always wider than the measured one, by 0.35 eV on average."}}, "run_times": {"this_property": ["HSE06 single point (10 atoms, 4×4×4 k-mesh): 10 s on 16 vCPUs (AMD EPYC).", "r²SCAN+SOC single point with band energies (10 atoms, 4×4×4 k-mesh, with a search for the band edges over many further k-points): 6 s on 16 vCPUs (AMD EPYC).", "HSE06+SOC single point (10 atoms, 4×4×4 k-mesh): 66 s on 16 vCPUs (AMD EPYC).", "Together these used 22 vCPU-minutes."]}}